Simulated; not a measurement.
{"formula": "C5H8N10", "space_group": "P2_1", "property": "Bader charges", "method": {"name": "r²SCAN+rVV10, with Bader's analysis of the density", "program": "our DFT code", "known_error": "In our tests on over 100 crystals, our DFT code's and VASP's mean charges of an element differed by 0.01 e in the median, and by about 0.3 e at most, in perchlorates, where our DFT code's match a calculation with all the electrons."}, "notes": ["Sites are numbered by element in the order of the structure's list, and are given only where an element's atoms differ by 0.05 e or more.", "A Bader charge is not an oxidation state: in a salt it's usually smaller, and in an alloy it also counts how the atoms share the space.", "Our own script averages the atoms' charges, and gives any maximum of the density on a bond between two like atoms of a non-metal or metalloid to those atoms.", "The remaining notes are on the crystal's structure and ground state.", "In a crystal of molecules, the gap in r²SCAN+rVV10 was typically 35 to 45% narrower than by G₀W₀ in our tests."], "caution": "The crystal's structure or ground state is in some doubt; see the notes after the results.", "values": {"mean_charges_e": {"C": 0.99, "H": 0.46, "N": -0.86}, "charges_of_unlike_sites_e": {"C1": 0.96, "C2": 0.95, "C3": 1.82, "C4": 0.62, "C5": 0.61, "H1": 0.41, "H2": 0.48, "H3": 0.41, "H4": 0.5, "H5": 0.41, "H6": 0.43, "H7": 0.48, "H8": 0.52, "N1": -1.25, "N2": -0.92, "N3": -0.93, "N4": -0.71, "N5": -1.28, "N6": -0.72, "N7": -0.66, "N8": -1.33, "N9": -0.14, "N10": -0.65}, "mean_basin_volumes_Å3": {"C": 8.2, "H": 3.3, "N": 15.5}}, "structure": {"cell": {"a": 3.537, "b": 15.835, "c": 8.249, "beta": 102.4}, "sites": [["C", "2a", 0.0185, 0, 0.0602], ["C", "2a", 0.1055, 0.3172, 0.101], ["C", "2a", 0.13, 0.2141, 0.596], ["C", "2a", 0.1938, 0.4756, 0.0968], ["C", "2a", 0.2503, 0.3952, 0.1685], ["H", "2a", 0.0911, 0.884, 0.3076], ["H", "2a", 0.1227, 0.0907, 0.5241], ["H", "2a", 0.0989, 0.6678, 0.7439], ["H", "2a", 0.2122, 0.7998, 0.5538], ["H", "2a", 0.2275, 0.4056, 0.5808], ["H", "2a", 0.4414, 0.6152, 0.6819], ["H", "2a", 0.4654, 0.2528, 0.8103], ["H", "2a", 0.4868, 0.1435, 0.7729], ["N", "2a", 0.0201, 0.754, 0.9574], ["N", "2a", -0.0099, 0.148, 0.5002], ["N", "2a", 0.0094, 0.2916, 0.5462], ["N", "2a", 0.1379, 0.3601, 0.6511], ["N", "2a", 0.1936, 0.0187, 0.1905], ["N", "2a", 0.2562, 0.6648, 0.6541], ["N", "2a", 0.3872, 0.5305, 0.2095], ["N", "2a", 0.3848, 0.2026, 0.7364], ["N", "2a", 0.4475, 0.9865, 0.6579], ["N", "2a", 0.4757, 0.4046, 0.3218]], "relaxed_in": "r²SCAN+rVV10", "starting_structure": "a measured one from the Crystallography Open Database"}, "ground_state": {"method": "r²SCAN+rVV10", "program": "our DFT code", "energy_above_hull_meV_per_atom": 290, "magnetic_order": "none"}, "notes_on_the_results": {"notes": ["The remaining notes are on the crystal's structure and ground state.", "Its volume ends 7% smaller and its cell's a ends 6% shorter than in the measured structure from which it began. The calculation leaves out thermal and zero-point expansion."]}, "run_times": {"this_property": ["Our DFT code, r²SCAN+rVV10 single point with Bader charges (46 atoms, 88 k-points): 37 s on 16 vCPUs (AMD EPYC)."]}}